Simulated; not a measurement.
{"formula": "MgO", "space_group": "Fm-3m", "property": "point defect", "of": {"defect": "C on Mg's site"}, "method": {"name": "r²SCAN supercell at one k-point, searched from several starting structures in PBEsol, relaxed in VASP, given its energies by single points in our DFT code, corrected for its size, and set against HSE06's band edges, with VASP's changes of energy in a larger supercell of 160 atoms", "program": "VASP 6.6.1 for the supercells' structures, with our DFT code for their energies, our DFT code for the band edges and the permittivity, and pydefect 0.10.1 for the correction", "known_error": "This sort of defect wasn't checked systematically, but donors' levels deeper than 0.1 eV were 0.4 eV from measured ones on average, and anion vacancies' 0.6 eV; formation energies were 0.5 eV off for Schottky and Frenkel pairs, nearly all in halides, and a like calculation of neutral oxygen vacancies was 0.8 eV off; those tests had no larger supercell. All those tests but the oxygen vacancies' had VASP's energies for the supercells, and not our DFT code's. The cells weren't relaxed again in our DFT code, which would usually change the energies only slightly. A capture's relaxation and emission peak are more sensitive to that."}, "notes": ["The remaining notes are on the crystal's structure and ground state.", "The gap in r²SCAN is typically 20 to 30% too narrow, by our tests."], "caution": "The crystal's structure or ground state is in some doubt; see the notes after the results.", "values": {"host_band_gap_eV": 6.54, "stable_charges": [2, 1, 0, -2], "further_charges_may_be_stable": true, "transition_levels": [{"charges": "+2/+1", "above_valence_band_eV": 3.0, "below_conduction_band_eV": 3.54}, {"charges": "+1/0", "above_valence_band_eV": 3.97, "below_conduction_band_eV": 2.57}, {"charges": "0/-2", "above_valence_band_eV": 4.82, "below_conduction_band_eV": 1.72}], "formation_energy_with_fermi_level_at_valence_band_top_eV": {"+2": -0.5, "+1": 2.5, "0": 6.47, "-1": 11.34, "-2": 16.11, "-3": 22.89, "-4": null}, "formation_energy_with_fermi_level_in_mid_gap_eV": 5.77, "growth_for_these_energies": {"favours_the_defect": "most", "chemical_potentials_from_elements_at_0_K_eV": {"C": 0.0, "Mg": -3.39}, "in_equilibrium_with": ["elemental C", "solid MgCO₃ from the Materials Project"]}, "unpaired_electrons": {"+2": 0, "+1": 1, "0": 0, "-2": 2}, "capture_of_a_carrier": {"charge_before": 2, "captures": "electron", "zero_phonon_line_eV": 3.54, "relaxation_energy_eV": 2.16, "mean_phonon_energy_meV": null, "huang_rhys_factor": null, "classical_barrier_to_nonradiative_capture_eV": null, "emission_peak_if_radiative_eV": 1.38, "emission_width_at_300_K_eV": 1.06}}, "structure": {"cell": {"a": 4.204}, "sites": [["Mg", "4a", 0, 0, 0], ["O", "4b", 0.5, 0.5, 0.5]], "relaxed_in": "r²SCAN", "starting_structure": "a measured one from the Crystallography Open Database"}, "ground_state": {"method": "r²SCAN", "program": "our DFT code", "energy_above_hull_meV_per_atom": 0, "magnetic_order": "none"}, "notes_on_the_results": {"notes": ["Charges from +2 to −4 were calculated, in a supercell of 78 atoms whose images lie 9.9 Å apart. There, at one mean-value k-point, away from Γ, VASP relaxed 27 defect structures with PBEsol, and then, with r²SCAN, the best at each charge that the defect held. A relaxation stops, often at its first step in the second functional, once it is predicted to gain under 4 meV more in the first or 8 meV in the second, and that gain is counted. One that runs out of steps may have up to 50 meV left. The size correction (after Kumagai and Oba) uses a static permittivity of 9.8.", "Aligned by the mean electrostatic potential, HSE06's valence-band top lies 0.84 eV below r²SCAN's, and its conduction-band bottom 0.04 eV above r²SCAN's, whose gap is 5.66 eV with the supercell's settings. Unless it is said below, a deep level stays put while those edges move, so its depth changes by that edge's shift.", "The formation energies and levels are from single points in our DFT code with r²SCAN, at the same k-point, on the structures that VASP relaxed: the perfect cell's and the defect's at charges of +2, +1, 0, −1, −2, −3 and −4. The elements' energies are our DFT code's too, as the chemical potentials are. The structures, the spins, the orbitals that decide which states count, the changes in the larger supercell and the relaxation that follows a capture are VASP's. So are r²SCAN's own gap and band edges above.", "With r²SCAN, VASP also relaxed the states that are stable or nearly so in a larger supercell, of 160 atoms whose images lie 12.6 Å apart, and corrected them likewise. That changed their energies by −0.08 eV at +2, −0.01 eV at +1, +0.03 eV at 0, −0.02 eV at −1, −0.09 eV at −2 and −0.20 eV at −3. The results include those changes, while the structures, the relaxation that follows a capture and any other state's energy are the first cell's. Counting from the valence-band top, the first cell alone gave (+2/+1) at 2.94 eV; (+1/0) at 3.92 eV; (0/−2) at 4.88 eV.", "The level (0/−2) takes more than one electron at once, but there the charge −1 lies 0.05 eV higher, so near that a negative U isn't shown.", "At a charge of +2, it has 3 O at 1.30 Å, where Mg had 6 O at 2.10 Å (of which 3 O are now 2.88 Å away), and lies 0.9 Å off the site. At a charge of +1, with one unpaired electron and 69% of the atoms' spin on one C, it has 3 O at 1.41 Å, where Mg had 6 O at 2.10 Å (of which 3 O are now 2.72 Å away), and lies 0.7 Å off the site. At a charge of 0, it has 2 O at 1.43 Å, where Mg had 6 O at 2.10 Å (of which 4 O are now 2.34 to 2.71 Å away), and lies 0.5 Å off the site. At a charge of −2, with two unpaired electrons and 63% of the atoms' spin on one C, it has 1 O at 1.36 Å, where Mg had 6 O at 2.10 Å (of which 5 O are now 2.62 to 3.69 Å away), and lies 1.5 Å off the site.", "At a charge of +2 the defect can capture an electron from the conduction-band bottom, which frees 3.54 eV. The atoms then move, and give 2.16 eV to phonons, so the emission peaks at 1.38 eV. Of that relaxation, 0.55 eV is the correction for the cell's size, mostly for the ions' polarisation beyond it. The motion and its forces are only those within the cell. By the forces that set off that motion, the phonons' mean energy is 88 meV, and so the Huang–Rhys factor is 25. That makes the band 1.03 eV wide at half its height in the cold, and 1.06 eV at 300 K. The two states' parabolas cross 0.22 eV up, which is the classical barrier to capture without light. Any error in HSE06's gap passes into these energies. The atoms' path between the two charges isn't known, so the phonons' energy, the Huang–Rhys factor and the barrier can't be trusted. In our tests in GaN, this method's emission peaks were 0.15 to 0.9 eV too low.", "O₂ is taken as no richer than at 1000 K and 1 bar, and all else is at 0 K. With the Fermi level less than 0.25 eV above the valence-band top its energy is below zero, so it would form until it had pushed the Fermi level back.", "The size correction reaches 3.3 eV in the first supercell, so the energy at a charge of −3 and −4 is less sure. Each charge's spin was chosen at a k-point that splits degenerate levels, and in PBEsol unless another came close there, so a higher one may be the true one. Only the nearest neighbours are listed, so longer bonds may be left out. HSE06 often makes so wide a gap too narrow, by a few tenths of an eV or, in the widest, by over 2 eV, so levels may lie further from one edge or both than is given, and one just inside the true gap may be missed. The edges' error also passes into the formation energies of charged states, and of those with a shallow or localised carrier.", "The functionals r²SCAN, HSE06 and DD-RSH-CAM agree that this defect can turn positive (a donor level) or negative (an acceptor level), but not on its charges: in r²SCAN and HSE06 it is stable at a charge of +2, +1, 0 and −2; in DD-RSH-CAM at +2, +1, 0, −2, −3 and −4. A level counts here however deep it is, and needn't dope the crystal. Further charges may be stable in r²SCAN and DD-RSH-CAM. Of the levels that can be compared, (+2/+1) differs most: r²SCAN, HSE06 and DD-RSH-CAM put it 46%, 47% and 53% of the way up their gaps, and differ by 7% of the gap. These results aren't independent: each hybrid starts from r²SCAN's structures and spins and tries no other charge, and r²SCAN takes HSE06's band edges. The programs differ too, since r²SCAN's energies are our DFT code's and a hybrid's are VASP's, which can account for part of any disagreement. In r²SCAN, the two programs put this defect's levels up to 0.15 eV apart, or 2.2% of the gap.", "At one or more charges, the potentials at the distant atoms, on which the correction for the supercell's size is aligned, disagree among themselves. So that correction is unusually uncertain there, and the values that it's likeliest to spoil aren't given.", "The remaining notes are on the crystal's structure and ground state.", "Learned potentials relaxed some other structures of this formula and put them higher, and DFT didn't calculate them, so one may still be lower."]}, "run_times": {"this_property": ["Our DFT code, r²SCAN single point, 9 runs: from 4 s (2 atoms, 8×8×8 k-mesh) to 49 s (78 atoms, 1 k-point, spin-polarised, charged cell) on 4 vCPUs (Intel Xeon), summing to 4.5 min.", "Our DFT code, HSE06 single point (2 atoms, 7×7×7 k-mesh): 2 s on 16 vCPUs (Intel Xeon).", "Our DFT code, r²SCAN single point with band energies (2 atoms, 10×10×10 k-mesh, bands at 4 k-points): 6 s on 4 vCPUs (Intel Xeon).", "Our DFT code, r²SCAN DFPT Γ-point phonons, permittivity and Born charges with their ground state (2 atoms, 8×8×8 k-mesh, further k-points of its own for the field's response): 7 s on 4 vCPUs (Intel Xeon).", "pydefect, finite-size charge corrections, 35 runs: 2 to 4 s each on 4 vCPUs (AMD EPYC), summing to 1.9 min.", "Its runs, timed or not, include those on the perfect crystal, and any on an element, but not those behind its hull of competing phases."]}}